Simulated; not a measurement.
{"formula": "MgVO3", "space_group": "Cmcm", "property": "refractive index and optical absorption", "method": {"name": "r²SCAN+U by independent particles, moved to HSE06's gap, without excitons, local fields, phonons or spin–orbit coupling", "program": "dft", "known_error": "We have no test on magnets, and in our tests on 54 other crystals with direct gaps over 1.2 eV, it missed the refractive index measured below the gap by 3% on average."}, "notes": ["In a magnet one shift for all transitions is crude, and those within an ion's own shell, which colour many such crystals, are missing.", "The onsets share the error of HSE06's gap. In our tests on seven magnetic oxides of Ti or V, HSE06's gap was 0.9 to 2.2 eV wider than the measured one.", "The remaining notes are on the crystal's structure and ground state.", "r²SCAN+U can choose the wrong magnetic order, or give one to a crystal that really has none.", "A U can give moments to a compound with one d electron that really has none, as it does the metal SrVO₃, and VO₂, whose ions really pair."], "caution": "The crystal's structure or ground state is in some doubt; see the notes after the results.", "values": {"refractive_index_at_long_wavelengths": 1.77, "electronic_permittivity": 3.14, "refractive_index_at_589_nm": 1.8, "refractive_index_at_589_nm_by_polarisation": {"along a": 1.71, "along b": 1.91, "along c": 1.79}, "birefringence_at_long_wavelengths": 0.186, "birefringence_at_589_nm": 0.2, "abbe_number": 33, "onset_of_direct_absorption_at_1_per_μm_eV": 4.35, "onset_above_band_gap_eV": 0.15, "onset_of_direct_absorption_at_10_per_μm_eV": 4.53, "direct_absorption_at_589_nm_per_μm": 0, "efficiency_of_an_ideal_solar_cell_0.5_μm_thick_by_direct_absorption_percent": 0.0}, "structure": {"cell": {"a": 5.258, "b": 10.104, "c": 5.229}, "sites": [["Mg", "4c", 0, 0.0743, 0.25], ["V", "4c", 0, 0.4294, 0.25], ["O", "4c", 0, 0.2663, 0.25], ["O", "8e", 0.2623, 0, 0]], "relaxed_in": "r²SCAN+U (U = 1 eV on V)", "starting_structure": "a measured one from the Crystallography Open Database"}, "ground_state": {"method": "r²SCAN+U", "program": "dft", "energy_above_hull_meV_per_atom": 0, "magnetic_order": "antiferromagnetic", "kind_of_order_is_decided_in_this_method": false}, "notes_on_the_results": {"notes": ["Every transition is moved up by 1.71 eV, which makes the least direct gap 4.25 eV, as in HSE06. The band gap in HSE06 is 4.20 eV, and without phonons nothing is absorbed between the two.", "The transition across r²SCAN+U's least direct gap is forbidden or nearly so: its Kane energy 2|p|²/m is under 0.01 eV. No transition at that point up to 3.0 eV higher has a mean Kane energy of 1 eV.", "Some polarisation reaches 1 per μm at 4.33 eV, and at 4.45 eV all of them do, a spread of 0.11 eV. By axis, it is first reached at 4.45 eV along a, 4.33 eV along b and 4.40 eV along c.", "Up to 11 eV, the mean ε₂, smoothed, has peaks of 1.0 at 4.6 eV, 4.7 at 7.5 eV, 4.9 at 8.7 eV and 3.8 at 10.4 eV.", "The remaining notes are on the crystal's structure and ground state.", "The crystal's relaxation began in space group Cmc2_1 with 10 atoms in the primitive cell, and ended within 0.03 Å of the higher symmetry of space group Cmcm.", "The magnetic order is undecided, since the lowest states are too close to rank with confidence.", "The gap depends on the order: in r²SCAN+U and on the same k-points, another state, with a net moment of 1.0 μB per formula unit, has a gap that is 0.14 eV narrower."]}, "run_times": {"this_property": ["HSE06 single point with band energies (20 atoms, 24 k-points, bands at 3 k-points, spin-polarised): 3.0 min on 16 vCPUs (Intel Xeon).", "r²SCAN+U single point with independent-particle optics, 2 runs (20 atoms, 144 k-points, spin-polarised): 26 s (1 k-point for the optics, 52 empty bands) and 11 min (80 empty bands) on 16 vCPUs (AMD EPYC).", "Together these used 3.9 vCPU-hours."]}}